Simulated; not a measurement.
{"material": "amorphous Hf₀.₆Sc₀.₄O₁.₈ on monolayer MoTe₂", "family": "amorphous insulators on monolayer channels", "design": {"channel": "MoTe2", "host": "Hf", "guest": "Sc", "share": 0.4, "nitrogen": 0}, "what": "one periodic stack of amorphous Hf₀.₆Sc₀.₄O₁.₈ and monolayer MoTe₂, with two interfaces", "formula": "Hf30Mo12Sc20H8O94Te24", "method": "A stack is periodic, with one perfect trigonal prismatic sheet of 12 formula units between the two faces of a film of the insulator. The film was melted and quenched alone by the learned potential PET-MAD, with every mass set to 25 u, and four hydrogens on each face, which extra anions balance (two H₂O in an oxide). Restraints kept it within 21 Å, the anions apart, and each hydrogen on an anion near its face. That potential, with D3's dispersion, laid the sheet on the film and set the stack's height. Then r²SCAN+rVV10 relaxed its atoms for up to about eight steps at Γ, and r²SCAN at one other k-point lined up the sheet and the film's middle by the potentials at their atoms. The insulator's edges are medians over 6 cells of the glass alone, which PET-MAD quenched and r²SCAN relaxed. They are from PBE0 with 1/ε∞ of exact exchange, in one snapshot of PET-MAD's zero-point and 300 K vibrations. The sheet is cut from the 2H crystal, as r²SCAN+rVV10 relaxes that. Its edges are the free sheet's in HSE06, each moved as spin–orbit coupling moves r²SCAN's. The code is our DFT code, but for the crystal, the spin–orbit shifts and the glass's ε∞, which are VASP's.", "check_against_measurements": {"summary": "This method failed its check, against 20 barriers for holes by photoemission on MoS₂ and WS₂ of one or more layers. A change of insulator was 1.31 eV off (root mean square), where 0.5 was allowed and predicting no change gives 1.28. The values were 1.0 eV off, and the worst, one each of TiO₂ and ZnO, 2.5 eV. Three changes of channel on silica were 0.95 eV off, against 0.57. Six conduction edges by internal photoemission were from 0.4 eV too low to 1.4 eV too high. These figures are from before hydrogen was tethered to the anions in the melt. The channel's gap, which the barrier for electrons subtracts, is unchecked, as are the density, the permittivity and the bonds.", "properties": {}}, "caveats": ["The barriers rest on the dipoles of the film's faces, which the potential and the assumed amount of hydrogen set, and the standard errors leave that out. The potential feels no long-range field, and nothing keeps a film unpolarised. So a stack's barriers are for the film's middle, between faces whose own can differ by 2 eV. An insulator that is grown on a sheet may meet it quite differently, and its screening of the sheet's gap isn't included.", "A stack has a gap if r²SCAN gives it over 0.3 eV at its one k-point. The others are averaged in, and the mean is unsound if they are the majority.", "By our own rule, a cell is partly crystallised if its cations' strongest Bragg peak is over half a perfect crystal's. Glassy ones have 0.15 to 0.4 of it, and some lie between.", "The hybrid's gaps of these glasses can miss those of real films by about 2 eV either way. Silica's is 9.9 eV against a measured 8.9 (Afanas'ev and Stesmans, 2000).", "The quick quench leaves defects in some films, such as molecules of water, or silicon with under four anions."], "this_stack": {"electron_barrier_ev": 1.923, "hole_barrier_ev": 2.779, "r2scan_gap_at_one_k_point_ev": 1.516}, "mean_of_all_stacks": {"electron_barrier_ev": 2.076, "hole_barrier_ev": 2.625, "percent_with_a_gap": 100.0}, "partly_crystallised": false, "strongest_bragg_peak_of_the_cations": 0.214, "closest_pair_across_without_hydrogen": {"atoms": "Te–O", "angstrom": 3.04}, "hydrogens_on_no_anion": 0, "oxygens_with_two_or_more_hydrogens": 0, "quench_ps": 14.1, "structure_from_learned_potential": {"lattice_angstrom": [[12.271, 0.0, 0.0], [-6.135, 10.627, 0.0], [0.0, 0.0, 24.336]], "sites_fractional": [["Mo", 0.1539, 0.6628, 0.081], ["Te", 0.8168, 0.3253, 0.0102], ["Te", 0.8205, 0.3302, 0.1559], ["Mo", 0.3193, 0.9965, 0.0821], ["Te", 0.9863, 0.6619, 0.0073], ["Te", 0.9877, 0.6621, 0.1545], ["Mo", 0.153, 0.1628, 0.0817], ["Te", 0.8216, 0.8311, 0.0072], ["Te", 0.8194, 0.8285, 0.1555], ["Mo", 0.3195, 0.4963, 0.0802], ["Te", 0.987, 0.1632, 0.0081], ["Te", 0.987, 0.1627, 0.1562], ["Mo", 0.4878, 0.8346, 0.0794], ["Te", 0.152, 0.4952, 0.0071], ["Te", 0.1552, 0.4971, 0.1554], ["Mo", 0.4867, 0.3295, 0.0816], ["Te", 0.1531, 0.9958, 0.0078], ["Te", 0.1518, 0.9955, 0.1558], ["Mo", 0.6551, 0.6645, 0.0802], ["Te", 0.3201, 0.3285, 0.0075], ["Te", 0.3198, 0.3303, 0.1547], ["Mo", 0.8203, 0.9967, 0.0818], ["Te", 0.4872, 0.6643, 0.0065], ["Te", 0.4879, 0.6691, 0.1508], ["Mo", 0.6516, 0.1614, 0.0835], ["Te", 0.3191, 0.8309, 0.0071], ["Te", 0.3206, 0.8295, 0.1551], ["Mo", 0.8201, 0.4962, 0.0816], ["Te", 0.4869, 0.1622, 0.0083], ["Te", 0.4849, 0.1633, 0.1567], ["Mo", 0.9864, 0.8291, 0.0815], ["Te", 0.6535, 0.4957, 0.0076], ["Te", 0.6536, 0.4977, 0.1547], ["Mo", 0.9874, 0.3293, 0.0824], ["Te", 0.6559, 0.0, 0.0073], ["Te", 0.6528, 0.9954, 0.156], ["O", 0.7743, 0.6209, 0.4772], ["Hf", 0.9443, 0.0416, 0.4383], ["O", 0.4317, 0.9793, 0.8229], ["Hf", 0.9846, 0.2602, 0.5272], ["O", 0.2895, 0.5488, 0.4404], ["Sc", 0.7084, 0.4455, 0.4995], ["Hf", 0.2204, 0.2047, 0.7851], ["O", 0.3793, 0.2414, 0.5215], ["O", 0.2223, 0.2104, 0.6986], ["O", 0.4949, 0.5564, 0.6262], ["O", 0.2454, 0.6051, 0.7908], ["Sc", 0.4693, 0.1405, 0.5647], ["Sc", 0.4275, 0.6652, 0.5837], ["O", 0.0136, 0.1856, 0.3731], ["O", 0.5339, 0.8924, 0.4103], ["Hf", 0.1585, 0.309, 0.6536], ["Hf", 0.1064, 0.5327, 0.6012], ["O", 0.8662, 0.3855, 0.3441], ["O", 0.9576, 0.7483, 0.3896], ["O", 0.6021, 0.6893, 0.4478], ["O", 0.016, 0.3218, 0.6132], ["O", 0.7105, 0.4968, 0.6733], ["O", 0.492, 0.1073, 0.711], ["O", 0.7827, 0.1151, 0.3033], ["Hf", 0.9618, 0.5919, 0.3512], ["O", 0.5807, 0.3906, 0.4393], ["O", 0.3205, 0.3133, 0.4139], ["O", 0.0786, 0.179, 0.4961], ["O", 0.7808, 0.0056, 0.3915], ["Hf", 0.4604, 0.4056, 0.5804], ["O", 0.4972, 0.6634, 0.7289], ["O", 0.5372, 0.5562, 0.3684], ["O", 0.8061, 0.1781, 0.5555], ["Hf", 0.174, 0.8677, 0.5674], ["O", 0.7473, 0.3034, 0.6848], ["O", 0.2545, 0.517, 0.6372], ["O", 0.5557, 0.0611, 0.6114], ["O", 0.4958, 0.8266, 0.628], ["Sc", 0.3457, 0.0443, 0.34], ["Hf", 0.5792, 0.2969, 0.6932], ["Hf", 0.5666, 0.4214, 0.8057], ["Hf", 0.3176, 0.5919, 0.7168], ["O", 0.9105, 0.4406, 0.9015], ["Hf", 0.8078, 0.3492, 0.8366], ["O", 0.766, 0.9708, 0.6407], ["Hf", 0.8712, 0.2276, 0.3671], ["O", 0.6885, 0.4241, 0.8691], ["O", 0.0453, 0.8814, 0.6156], ["Hf", 0.5818, 0.0852, 0.7797], ["O", 0.7175, 0.159, 0.8399], ["O", 0.238, 0.3479, 0.2999], ["Hf", 0.4205, 0.5041, 0.4346], ["Hf", 0.1554, 0.9161, 0.8228], ["O", 0.5035, 0.396, 0.727], ["O", 0.6211, 0.8702, 0.2932], ["Hf", 0.7487, 0.6758, 0.4005], ["O", 0.1167, 0.7504, 0.5015], ["Sc", 0.8739, 0.4918, 0.7037], ["O", 0.3583, 0.944, 0.5388], ["O", 0.8263, 0.8507, 0.4372], ["O", 0.9751, 0.83, 0.8205], ["O", 0.1752, 0.8065, 0.7679], ["O", 0.0621, 0.5309, 0.6931], ["Hf", 0.6049, 0.9936, 0.3416], ["Sc", 0.8331, 0.6178, 0.6176], ["O", 0.9681, 0.7214, 0.2848], ["O", 0.2737, 0.0739, 0.5996], ["O", 0.0655, 0.9963, 0.3997], ["O", 0.9817, 0.933, 0.7068], ["Sc", 0.1246, 0.8637, 0.4389], ["O", 0.5077, 0.9069, 0.7401], ["O", 0.3028, 0.7434, 0.6996], ["Hf", 0.181, 0.6149, 0.4717], ["Hf", 0.0501, 0.902, 0.3261], ["Hf", 0.7115, 0.1917, 0.4857], ["Hf", 0.4316, 0.9328, 0.6692], ["O", 0.7772, 0.3657, 0.4502], ["O", 0.4915, 0.5468, 0.2526], ["O", 0.1348, 0.9744, 0.5079], ["O", 0.6871, 0.6053, 0.7794], ["O", 0.6759, 0.2869, 0.5492], ["Hf", 0.68, 0.3443, 0.3801], ["O", 0.9101, 0.4826, 0.7812], ["Hf", 0.19, 0.139, 0.5481], ["O", 0.1839, 0.3973, 0.7295], ["O", 0.1877, 0.8579, 0.3468], ["Sc", 0.7958, 0.2982, 0.6091], ["O", 0.2907, 0.7845, 0.4305], ["Sc", 0.6684, 0.6644, 0.5277], ["O", 0.8263, 0.0006, 0.5054], ["O", 0.0623, 0.1044, 0.6162], ["Hf", 0.1657, 0.0255, 0.6741], ["Hf", 0.6696, 0.8778, 0.4607], ["Sc", 0.3249, 0.8041, 0.7942], ["O", 0.2686, 0.6435, 0.549], ["O", 0.2147, 0.0796, 0.3133], ["O", 0.7816, 0.9014, 0.7825], ["O", 0.5941, 0.7889, 0.5397], ["O", 0.5227, 0.1456, 0.478], ["O", 0.4332, 0.9487, 0.3176], ["O", 0.1218, 0.7019, 0.6086], ["O", 0.0557, 0.4477, 0.5216], ["O", 0.2663, 0.3203, 0.5898], ["O", 0.3212, 0.0214, 0.4242], ["O", 0.7465, 0.7678, 0.6884], ["O", 0.9603, 0.9636, 0.2802], ["O", 0.2168, 0.8165, 0.8701], ["O", 0.2562, 0.9152, 0.6636], ["Sc", 0.6474, 0.9634, 0.5817], ["Sc", 0.6677, 0.8914, 0.7177], ["O", 0.891, 0.2277, 0.4544], ["O", 0.4974, 0.2189, 0.3601], ["O", 0.9011, 0.4865, 0.6071], ["O", 0.6253, 0.2956, 0.7825], ["O", 0.683, 0.1638, 0.3915], ["Sc", 0.2929, 0.7603, 0.3452], ["Sc", 0.81, 0.9512, 0.3092], ["O", 0.051, 0.5785, 0.4143], ["O", 0.9492, 0.3075, 0.8135], ["Hf", 0.4275, 0.9509, 0.4638], ["O", 0.0468, 0.1535, 0.797], ["O", 0.7366, 0.0742, 0.7436], ["Sc", 0.8662, 0.117, 0.801], ["O", 0.7386, 0.7636, 0.3302], ["O", 0.4636, 0.5156, 0.5167], ["O", 0.7678, 0.5293, 0.3593], ["O", 0.2136, 0.042, 0.758], ["Hf", 0.8476, 0.7908, 0.7623], ["O", 0.3878, 0.6766, 0.3278], ["O", 0.6564, 0.5072, 0.5667], ["O", 0.8078, 0.756, 0.5837], ["Hf", 0.5414, 0.6751, 0.3111], ["O", 0.3859, 0.337, 0.824], ["Sc", 0.5979, 0.5851, 0.6994], ["O", 0.936, 0.6774, 0.6927], ["O", 0.6043, 0.9964, 0.5001], ["O", 0.4951, 0.2788, 0.6212], ["Sc", 0.0697, 0.4586, 0.7724], ["Sc", 0.126, 0.7331, 0.6914], ["Sc", 0.1879, 0.2157, 0.3526], ["O", 0.2136, 0.0933, 0.8593], ["Sc", 0.4182, 0.2243, 0.4392], ["Hf", 0.8888, 0.907, 0.6336], ["O", 0.1254, 0.6213, 0.3057], ["H", 0.3274, 0.4026, 0.2954], ["H", 0.4079, 0.5116, 0.2377], ["H", 0.135, 0.5493, 0.2983], ["H", 0.8862, 0.6994, 0.2706], ["H", 0.2742, 0.8548, 0.9004], ["H", 0.9881, 0.4412, 0.9077], ["H", 0.2858, 0.145, 0.8818], ["H", 0.7234, 0.4815, 0.8995]]}, "structure_after_r2scan": {"lattice_angstrom": [[12.271, 0.0, 0.0], [-6.135, 10.627, 0.0], [0.0, 0.0, 24.336]], "sites_fractional": [["Mo", 0.0966, 0.6567, 0.0794], ["Te", 0.7603, 0.3185, 0.0058], ["Te", 0.7638, 0.3251, 0.1531], ["Mo", 0.2626, 0.9929, 0.0802], ["Te", 0.932, 0.6594, 0.0044], ["Te", 0.9282, 0.6548, 0.1518], ["Mo", 0.0968, 0.1566, 0.0798], ["Te", 0.7646, 0.8257, 0.0062], ["Te", 0.7639, 0.824, 0.1538], ["Mo", 0.2644, 0.4913, 0.0795], ["Te", 0.9302, 0.1568, 0.0057], ["Te", 0.9312, 0.1582, 0.154], ["Mo", 0.4329, 0.8289, 0.0794], ["Te", 0.099, 0.4909, 0.0064], ["Te", 0.0973, 0.4907, 0.1537], ["Mo", 0.4321, 0.3254, 0.0793], ["Te", 0.0968, 0.9909, 0.0054], ["Te", 0.0969, 0.9911, 0.1547], ["Mo", 0.598, 0.6577, 0.0794], ["Te", 0.2638, 0.3238, 0.0057], ["Te", 0.2651, 0.3245, 0.1532], ["Mo", 0.7631, 0.9918, 0.0803], ["Te", 0.4315, 0.6598, 0.0058], ["Te", 0.4312, 0.6625, 0.1512], ["Mo", 0.5953, 0.1553, 0.0806], ["Te", 0.2643, 0.8263, 0.0077], ["Te", 0.2631, 0.825, 0.1537], ["Mo", 0.764, 0.4898, 0.0772], ["Te", 0.4303, 0.1576, 0.006], ["Te", 0.4298, 0.1586, 0.1543], ["Mo", 0.9318, 0.8254, 0.0797], ["Te", 0.5965, 0.4917, 0.0046], ["Te", 0.6012, 0.4911, 0.1524], ["Mo", 0.9305, 0.3238, 0.0794], ["Te", 0.5986, 0.9928, 0.0052], ["Te", 0.5973, 0.9918, 0.1551], ["O", 0.7866, 0.6243, 0.476], ["Hf", 0.9567, 0.0441, 0.4384], ["O", 0.4637, 0.9583, 0.8131], ["Hf", 0.9964, 0.2614, 0.5276], ["O", 0.2961, 0.5402, 0.4419], ["Sc", 0.7289, 0.4488, 0.4961], ["Hf", 0.2364, 0.2092, 0.7869], ["O", 0.3955, 0.2391, 0.5213], ["O", 0.2429, 0.2127, 0.7008], ["O", 0.521, 0.5651, 0.6202], ["O", 0.242, 0.596, 0.7953], ["Sc", 0.4825, 0.1424, 0.5634], ["Sc", 0.4387, 0.6663, 0.5839], ["O", 0.0277, 0.1867, 0.3733], ["O", 0.5487, 0.8961, 0.4104], ["Hf", 0.1766, 0.3074, 0.6541], ["Hf", 0.1166, 0.5278, 0.6017], ["O", 0.8819, 0.3871, 0.3422], ["O", 0.9683, 0.7491, 0.3893], ["O", 0.6132, 0.6886, 0.4458], ["O", 0.0407, 0.3196, 0.611], ["O", 0.7225, 0.4955, 0.6741], ["O", 0.4981, 0.1099, 0.7124], ["O", 0.7951, 0.1141, 0.3025], ["Hf", 0.9764, 0.5925, 0.3499], ["O", 0.5974, 0.3873, 0.4375], ["O", 0.3352, 0.3108, 0.4136], ["O", 0.0898, 0.1767, 0.4989], ["O", 0.793, 0.0065, 0.3903], ["Hf", 0.4789, 0.4062, 0.5783], ["O", 0.4827, 0.6284, 0.7297], ["O", 0.5529, 0.553, 0.3664], ["O", 0.8181, 0.1819, 0.5544], ["Hf", 0.1898, 0.8675, 0.5691], ["O", 0.7508, 0.2978, 0.6875], ["O", 0.272, 0.5213, 0.6384], ["O", 0.5845, 0.0773, 0.6118], ["O", 0.4976, 0.8317, 0.6203], ["Sc", 0.357, 0.0402, 0.3405], ["Hf", 0.5876, 0.3006, 0.696], ["Hf", 0.5779, 0.4296, 0.8066], ["Hf", 0.3136, 0.5876, 0.719], ["O", 0.9135, 0.4579, 0.9051], ["Hf", 0.815, 0.3535, 0.8409], ["O", 0.7961, 0.9854, 0.6351], ["Hf", 0.8856, 0.2281, 0.3656], ["O", 0.703, 0.4381, 0.8693], ["O", 0.0601, 0.8838, 0.6155], ["Hf", 0.6066, 0.0932, 0.776], ["O", 0.7249, 0.164, 0.8425], ["O", 0.2565, 0.3506, 0.302], ["Hf", 0.4321, 0.5023, 0.4317], ["Hf", 0.1533, 0.9163, 0.8234], ["O", 0.5164, 0.4037, 0.7281], ["O", 0.6288, 0.8678, 0.2938], ["Hf", 0.7616, 0.6764, 0.3985], ["O", 0.1314, 0.7522, 0.5023], ["Sc", 0.889, 0.4843, 0.7016], ["O", 0.375, 0.9457, 0.5411], ["O", 0.8382, 0.8529, 0.4358], ["O", 0.9738, 0.8295, 0.8257], ["O", 0.1692, 0.7991, 0.7718], ["O", 0.0846, 0.535, 0.6941], ["Hf", 0.6171, 0.9943, 0.3412], ["Sc", 0.8436, 0.6054, 0.6164], ["O", 0.9891, 0.7244, 0.2847], ["O", 0.2907, 0.075, 0.6009], ["O", 0.0792, 0.9981, 0.4015], ["O", 0.9928, 0.9298, 0.7083], ["Sc", 0.1349, 0.8643, 0.4402], ["O", 0.5721, 0.944, 0.7232], ["O", 0.3301, 0.7612, 0.7122], ["Hf", 0.192, 0.6111, 0.472], ["Hf", 0.0623, 0.9018, 0.3275], ["Hf", 0.7248, 0.1907, 0.4828], ["Hf", 0.45, 0.9395, 0.6685], ["O", 0.7942, 0.3649, 0.4474], ["O", 0.4848, 0.5463, 0.2516], ["O", 0.1519, 0.976, 0.5096], ["O", 0.6979, 0.6152, 0.7802], ["O", 0.6828, 0.2861, 0.5443], ["Hf", 0.6941, 0.3439, 0.3777], ["O", 0.9172, 0.4658, 0.7795], ["Hf", 0.2067, 0.1403, 0.5494], ["O", 0.1867, 0.3901, 0.7305], ["O", 0.1983, 0.8545, 0.35], ["Sc", 0.7771, 0.2779, 0.6092], ["O", 0.3072, 0.7806, 0.4323], ["Sc", 0.6795, 0.6617, 0.5281], ["O", 0.8359, 0.9998, 0.5054], ["O", 0.0852, 0.1065, 0.6197], ["Hf", 0.1797, 0.0264, 0.6755], ["Hf", 0.6818, 0.876, 0.4588], ["Sc", 0.3144, 0.7899, 0.802], ["O", 0.2777, 0.6381, 0.5489], ["O", 0.2268, 0.0764, 0.3143], ["O", 0.8026, 0.9202, 0.7885], ["O", 0.6078, 0.7871, 0.5388], ["O", 0.5355, 0.1419, 0.4755], ["O", 0.4423, 0.943, 0.3191], ["O", 0.1351, 0.6987, 0.6095], ["O", 0.0633, 0.4476, 0.5211], ["O", 0.2883, 0.3228, 0.5915], ["O", 0.3327, 0.018, 0.4251], ["O", 0.7569, 0.7821, 0.6917], ["O", 0.9734, 0.9646, 0.2829], ["O", 0.2346, 0.8366, 0.8712], ["O", 0.2666, 0.9123, 0.6645], ["Sc", 0.6637, 0.9642, 0.5785], ["Sc", 0.7307, 0.946, 0.7155], ["O", 0.905, 0.2246, 0.4532], ["O", 0.5108, 0.2138, 0.3594], ["O", 0.9084, 0.4703, 0.6093], ["O", 0.6345, 0.3006, 0.7846], ["O", 0.6984, 0.1651, 0.3903], ["Sc", 0.3042, 0.7575, 0.3474], ["Sc", 0.8198, 0.9502, 0.3079], ["O", 0.065, 0.5835, 0.414], ["O", 0.9662, 0.316, 0.8323], ["Hf", 0.439, 0.9483, 0.4649], ["O", 0.0658, 0.166, 0.8013], ["O", 0.7924, 0.117, 0.748], ["Sc", 0.888, 0.1289, 0.8141], ["O", 0.7499, 0.7635, 0.3292], ["O", 0.4805, 0.507, 0.5118], ["O", 0.7826, 0.5297, 0.3587], ["O", 0.2195, 0.0401, 0.76], ["Hf", 0.8512, 0.7975, 0.7667], ["O", 0.4026, 0.6735, 0.3361], ["O", 0.6745, 0.5035, 0.5647], ["O", 0.8168, 0.7471, 0.5869], ["Hf", 0.5515, 0.6737, 0.311], ["O", 0.3982, 0.3425, 0.8252], ["Sc", 0.6083, 0.5915, 0.6985], ["O", 0.9503, 0.6692, 0.6886], ["O", 0.6173, 0.9959, 0.5], ["O", 0.5144, 0.2815, 0.621], ["Sc", 0.0751, 0.4426, 0.778], ["Sc", 0.1391, 0.7312, 0.6934], ["Sc", 0.201, 0.2142, 0.3521], ["O", 0.2267, 0.0951, 0.8597], ["Sc", 0.4333, 0.2227, 0.4381], ["Hf", 0.9035, 0.9006, 0.6339], ["O", 0.1411, 0.6195, 0.3058], ["H", 0.3423, 0.3984, 0.2898], ["H", 0.4029, 0.5271, 0.238], ["H", 0.1508, 0.5481, 0.2971], ["H", 0.912, 0.7012, 0.2653], ["H", 0.2824, 0.8707, 0.9046], ["H", 0.9922, 0.4603, 0.9115], ["H", 0.2808, 0.1429, 0.8896], ["H", 0.7469, 0.5011, 0.8972]]}, "definitions": "The barrier for holes is the channel's valence edge less the insulator's, and that for electrons is the insulator's conduction edge less the channel's. By our own rule, the glass's valence edge passes over one filled level for every 20 anions, which in oxides usually puts it 0.2 to 0.7 eV under the highest, and with nitrogen can put it further. Its conduction edge passes over up to as many empty levels that are spread over fewer than ten atoms.", "run_times": ["r²SCAN and HSE06 on the channel in our DFT code, 2 runs (3 to 12 atoms): 17 to 235 s each on 16 vCPUs (AMD EPYC, Intel Xeon).", "melt, quench and vibrations of the glass with PET-MAD, 6 runs (98 atoms): 1,134 to 1,281 s each on 4 vCPUs (Intel Xeon).", "r²SCAN relaxation of the glass in our DFT code, 6 runs (98 atoms): 154 to 332 s each on 16 vCPUs (AMD EPYC, Intel Xeon).", "levels of the glass in our DFT code, once with HSE06 and twice with dielectric-dependent PBE0, 6 runs (98 atoms): 350 to 711 s each on 16 vCPUs (AMD EPYC, Intel Xeon).", "melt and quench of the film with PET-MAD, 16 runs (152 atoms): 2,460 to 2,853 s each on 4 vCPUs (AMD EPYC).", "relaxation of the sheet on the film with PET-MAD and D3, 16 runs (188 atoms): 469 to 1,089 s each on 4 vCPUs (AMD EPYC).", "r²SCAN+rVV10 relaxation of the stack in our DFT code, 16 runs (188 atoms): 131 to 362 s each on 16 vCPUs (AMD EPYC, Intel Xeon)."]}